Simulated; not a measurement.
{"formula": "Zr5Pt", "space_group": "Cm", "property": "Bader charges", "method": {"name": "r²SCAN, with Bader's analysis of the density", "program": "our DFT code", "known_error": "In our tests on over 100 crystals, our DFT code's and VASP's mean charges of an element differed by 0.01 e in the median, and by about 0.3 e at most, in perchlorates, where our DFT code's match a calculation with all the electrons."}, "notes": ["Sites are numbered by element in the order of the structure's list, and are given only where an element's atoms differ by 0.05 e or more.", "A Bader charge is not an oxidation state: in a salt it's usually smaller, and in an alloy it also counts how the atoms share the space.", "Our own script averages the atoms' charges, and gives any maximum of the density on a bond between two like atoms of a non-metal or metalloid to those atoms.", "Electrons between the atoms, as in an electride, count as an atom's unless the density has a maximum there.", "The values leave out spin–orbit coupling."], "caution": "The crystal's structure or ground state is in some doubt; see the notes after the results.", "structure": {"cell": {"a": 10.96, "b": 3.279, "c": 7.746, "beta": 108.15}, "sites": [["Zr", "2a", 0, 0, 0], ["Zr", "2a", 0.0321, 0, 0.4148], ["Zr", "2a", 0.2984, 0, 0.138], ["Zr", "2a", 0.3701, 0, 0.6437], ["Zr", "2a", 0.6695, 0, 0.7759], ["Pt", "2a", 0.7231, 0, 0.3726]], "relaxed_in": "r²SCAN", "starting_structure": "a calculated one from the Alexandria database"}, "values": {"mean_charges_e": {"Zr": 0.43, "Pt": -2.13}, "charges_of_unlike_sites_e": {"Zr1": 0.17, "Zr2": 0.74, "Zr3": 0.5, "Zr4": 0.44, "Zr5": 0.28}, "mean_basin_volumes_Å3": {"Zr": 21.1, "Pt": 26.9}}, "ground_state": {"method": "r²SCAN", "program": "our DFT code", "energy_above_hull_meV_per_atom": 82, "magnetic_order": "none"}, "notes_on_the_results": {"notes": ["The remaining notes are on the crystal's structure and ground state.", "Started from a learned potential's guess instead, DFT relaxes the crystal into another form, with space group C2/m and 21.38 Å³ per atom, which is 9 meV per atom lower.", "Another structure of this formula, one from Alexandria in space group P4/mmm, lies 9 meV per atom below the crystal."]}, "run_times": {"this_property": ["Our DFT code, r²SCAN single point with Bader charges (6 atoms, 768 k-points): 37 s on 4 vCPUs (AMD EPYC)."]}}